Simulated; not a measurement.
{"formula": "NiPd2Bi4", "space_group": "C2/m", "property": "electric field gradients and quadrupole couplings", "method": {"name": "r²SCAN", "program": "our DFT code", "known_error": "In our tests on 74 crystals, 83 quadrupole couplings of various elements lay typically 10% from the measured ones, and within 25% four times in five, though small ones can be far off."}, "notes": ["The gradients are for atoms at rest. Vzz is the tensor's principal value of largest size. A coupling is the size of eQVzz/h, for the isotope's tabulated quadrupole moment Q (Stone, IAEA, INDC(NDS)-0833, 2021, and for Bi arXiv:2503.19488). A site's number counts its element's sites in the structure's order. The gradients are calculated with harder PAW data than usual, which can change the gradients at elements other than Bi by about a tenth.", "Spin–orbit coupling is left out, which can move the gradients at and beside Bi. In our tests it moved some heavy elements' by next to nothing, and Bi's in Bi₂Se₃ by over half.", "The gradient at Pd is what is left of large parts that cancel. In our repeats of gradients over 0.3 × 10²¹ V/m² that passed our other checks, our DFT code's and VASP's sizes differed by over a quarter at 3 of 36 sites of Pd and 12 of 55 of Pt.", "The gradient at Ni is less sure than the known error says. In our repeats of gradients over 0.3 × 10²¹ V/m² that passed our other checks, our DFT code's and VASP's sizes differed by over a quarter at 17 of 48 sites of Ni and 12 of 44 of Ir, against 4% of all others."], "caution": "Some of these results are doubtful; see the notes after them.", "values": {"sites": {"Ni": {"Vzz_1e21_V_per_m2": -2.68, "asymmetry": 0.45, "isotope": "61Ni", "quadrupole_coupling_size_MHz": 10.5, "highest_NQR_line_MHz": 5.43}, "Pd": {"Vzz_1e21_V_per_m2": -3.09, "asymmetry": 0.06, "isotope": "105Pd", "quadrupole_coupling_size_MHz": 49.2, "highest_NQR_line_MHz": 14.8}, "Bi1": {"Vzz_1e21_V_per_m2": 12.6, "asymmetry": 0.94, "Vzz_axis": "at 88° to its shortest bond (to Ni)", "isotope": "209Bi", "quadrupole_coupling_size_MHz": 129, "highest_NQR_line_MHz": 19.8}, "Bi2": {"Vzz_1e21_V_per_m2": 26.6, "asymmetry": 0.19, "Vzz_axis": "at 80° to its shortest bond (to Ni)", "isotope": "209Bi", "quadrupole_coupling_size_MHz": 271, "highest_NQR_line_MHz": 45.1}}}, "structure": {"cell": {"a": 13.122, "b": 4.141, "c": 7.102, "beta": 122.08}, "sites": [["Ni", "2a", 0, 0, 0], ["Pd", "4i", 0.2529, 0, 0.2642], ["Bi", "4i", 0.1137, 0, 0.4515], ["Bi", "4i", 0.3814, 0, 0.0459]], "relaxed_in": "r²SCAN", "starting_structure": "a calculated one from the Alexandria database"}, "ground_state": {"method": "r²SCAN", "program": "our DFT code", "energy_above_hull_meV_per_atom": 31, "magnetic_order": "none"}, "notes_on_the_results": {"notes": ["By Löwdin's projections, Bi1's p orbital along the axis of Vzz holds 1.02 electrons, and the two across it 1.08 each on average; Bi2's p orbital along the axis of Vzz holds 1.00 electrons, and the two across it 1.11 each on average. These counts move charge from anions to cations, so they compare only between sites with like neighbours, and to about 0.03 electron. In our tests an imbalance of under 0.2 electron followed the gradient poorly.", "At Ni and Pd, a coarser mesh of k-points may change the gradient by up to a quarter, or by 0.04 × 10²¹ V/m² where it is small.", "Where the asymmetry is near 1, Vzz's sign and axis say little."]}, "run_times": {"this_property": ["Our DFT code, r²SCAN single point with electric field gradients, 2 runs (7 atoms, 800 eV cutoff): 77 s (1,215 k-points) and 2.4 min (2,400 k-points) on 16 vCPUs (Intel Xeon).", "Our DFT code, r²SCAN single point (7 atoms, 540 k-points): 7 s on 16 vCPUs (AMD EPYC).", "Together these used 61 vCPU-minutes."]}}